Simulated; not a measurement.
{"formula": "Hg2Cr2O8·H2O", "space_group": "C2/c", "property": "Seebeck coefficient against doping and temperature", "of": {"carriers": "holes"}, "method": {"name": "Boltzmann equation at a constant relaxation time, on HSE06's bands with spin–orbit coupling, as our own script fitted them to its levels and r²SCAN's", "program": "The DFT code and BoltzTraP2 26.3.1", "known_error": "In our only tests with gaps over 1 eV in r²SCAN, on three oxides and TiCoSb, whose gaps reach 2.2 eV, it fell short of all 14 measured coefficients, typically by a third. Our checks add no k-points between the lines that a note describes, so a value can occasionally be off by several times what they show, above all where many bands cross near an edge, as in a supercell."}, "notes": ["Each mass is that of one parabolic band with as many holes and the same conductivity or Seebeck coefficient.", "The values without an axis are for grains of all orientations side by side. In so low a symmetry the axes are the conductivity's principal ones, which are found anew at each doping and temperature.", "While one sign of carrier conducts, the coefficient depends on how the relaxation time changes with energy, and not on its length. The second set of values has scattering in proportion to the density of states, which in doped crystals missed measurements by more, nearly always falling short, and sometimes had the wrong sign.", "Doping only moves the Fermi level in the static crystal's bands, which is crude at 10²¹ per cm³. Phonon drag and polarons are left out, and whether the crystal can be so doped or so heated isn't calculated.", "The remaining notes are on the crystal's structure and ground state.", "The gap in r²SCAN+rVV10 is typically 20 to 30% too narrow, by our tests."], "caution": "Some of these results are doubtful; see the notes after them.", "structure": {"cell": {"a": 11.892, "b": 5.113, "c": 13.065, "beta": 108.53}, "sites": [["Hg", "8f", 0.1245, 0.2245, 0.3743], ["Cr", "8f", 0.1489, 0.3068, 0.0983], ["O", "4e", 0, 0.8538, 0.25], ["O", "8f", 0.049, 0.3617, 0.1651], ["O", "8f", 0.0857, 0.1701, 0.9847], ["O", "8f", 0.2008, 0.4001, 0.573], ["O", "8f", 0.2458, 0.3742, 0.8302], ["H", "8f", 0.0325, 0.264, 0.708]], "relaxed_in": "r²SCAN+rVV10", "starting_structure": "a measured one from the Crystallography Open Database"}, "values": {"net_doping_per_cm3": [1e+18, 1e+19, 1e+20, 1e+21], "seebeck_coefficient_microvolt_per_K": {"300 K": [711, 513, 315, 124], "600 K": [768, 570, 372, 173], "900 K": [798, 600, 401, 202]}, "seebeck_coefficient_with_scattering_by_density_of_states_microvolt_per_K": {"300 K": [674, 476, 280, 91], "600 K": [740, 541, 343, 146], "900 K": [775, 577, 379, 180]}, "seebeck_coefficient_by_axis_microvolt_per_K": {"best conducting": {"300 K": [706, 508, 310, 114], "600 K": [776, 578, 380, 182], "900 K": [805, 606, 408, 208]}, "second": {"300 K": [713, 514, 317, 132], "600 K": [757, 558, 360, 160], "900 K": [786, 588, 390, 190]}, "third": {"300 K": [718, 520, 322, 130], "600 K": [776, 577, 379, 180], "900 K": [804, 606, 407, 208]}}, "conductivity_over_relaxation_time_1e18_per_ohm_m_s": {"300 K": [0.0062, 0.062, 0.61, 5.3], "600 K": [0.0042, 0.042, 0.41, 3.6], "900 K": [0.003, 0.03, 0.29, 2.7]}, "conductivity_over_relaxation_time_by_axis_1e18_per_ohm_m_s": {"best conducting": {"300 K": [0.0077, 0.077, 0.76, 6.4], "600 K": [0.005, 0.05, 0.5, 4.5], "900 K": [0.0037, 0.037, 0.37, 3.4]}, "second": {"300 K": [0.0071, 0.071, 0.7, 6.1], "600 K": [0.0048, 0.048, 0.47, 4.1], "900 K": [0.0033, 0.033, 0.32, 2.8]}, "third": {"300 K": [0.0037, 0.037, 0.37, 3.3], "600 K": [0.0027, 0.027, 0.26, 2.4], "900 K": [0.002, 0.02, 0.19, 1.8]}}, "fermi_level_below_the_valence_band_top_eV": {"300 K": [-0.16, -0.1, -0.04, 0.04], "600 K": [-0.37, -0.25, -0.13, 0.0], "900 K": [-0.6, -0.42, -0.24, -0.05]}, "conductivity_mass_in_electron_masses": {"300 K": [4.5, 4.6, 4.6, 5.4], "600 K": [6.8, 6.8, 6.9, 7.7], "900 K": [9.5, 9.5, 9.6, 11]}, "seebeck_mass_in_electron_masses": {"300 K": [5.4, 5.4, 5.3, 4.7], "600 K": [4.2, 4.2, 4.2, 3.8], "900 K": [3.5, 3.5, 3.5, 3.2]}, "highest_power_factor_over_relaxation_time_1e10_W_per_m_K2_s": {"300 K": 9.2, "600 K": 11, "900 K": 11}, "doping_at_that_power_factor_per_cm3": {"300 K": 5e+20, "600 K": 8e+20, "900 K": 1e+21}, "seebeck_coefficient_at_that_power_factor_microvolt_per_K": {"300 K": 180, "600 K": 193, "900 K": 202}, "gap_of_these_bands_eV": 3.41}, "ground_state": {"method": "r²SCAN+rVV10", "program": "dft", "energy_above_hull_meV_per_atom": 1, "magnetic_order": "none"}, "notes_on_the_results": {"notes": ["The bands are r²SCAN's, corrected by a fit to HSE06's own levels at 36 k-points. Near the edges the fit misses a point that is left out of it by about 4 meV, on average.", "The bands have a gap of 3.41 eV, against a gap of 2.35 eV in r²SCAN with spin–orbit coupling.", "The sums count the calculated bands' states within 1.2 eV of the band edges, with BoltzTraP2's limit on the Fermi function's argument (fd._FD_XMAX) set to 60. For the second set, our script finds the mean squared velocity at each energy in bins of 0.005 meV, on up to eight randomly shifted k-meshes.", "BoltzTraP2 interpolated the bands from 956 k-points that symmetry leaves distinct, and misses further points near the edges by about 1 meV. The crystal's lattice planes lie up to 12.4 Å apart, so each k-point near a band edge was put on a line of 16 across the zone, at right angles to those planes. As a check, the sums were repeated with lines of half as many, and with a Fourier series that is smoother from one line to the next, each time with other random shifts. That changes the given tables of Seebeck coefficients and conductivities by 4% or less, with a coefficient's size taken as at least 86 μV/K and at most 500.", "The highest power factor is sought among the dopings of 10¹⁷ to 10²¹ per cm³ that give the coefficient the carriers' own sign, and leave the Fermi level within 0.5 eV of the gap. At 900 K it is still rising at one of those limits."]}, "run_times": {"this_property": ["r²SCAN single point (30 atoms, 30 k-points): 13 s on 4 vCPUs (AMD EPYC).", "r²SCAN single point (30 atoms, 120 k-points): 19 s on 16 vCPUs (Intel Xeon).", "r²SCAN single point with band energies, 3 runs (30 atoms, 30 k-points): from 11 s (bands at 65 k-points) to 15 s (bands at 45 k-points) on 16 vCPUs (AMD EPYC), summing to 41 s.", "r²SCAN+SOC single point with band energies, 5 runs (30 atoms, 30 k-points): from 28 s (bands at 6 k-points) to 81 s (bands at 60 k-points) on 16 vCPUs (Intel Xeon), summing to 4.9 min.", "Gaussian-process model of a hybrid's correction to the bands, 3 runs: 2 to 3 s each on 4 vCPUs (AMD EPYC), summing to 7 s.", "HSE06+SOC single point with band energies, 5 runs (30 atoms, 15 k-points, bands at 6 k-points, light settings): 67 s to 3.7 min each on 32 vCPUs, summing to 11 min.", "r²SCAN+SOC single point with band energies, 13 runs (30 atoms, 30 k-points, bands at 60 k-points): 90 s to 10 min each on 16 vCPUs (Intel Xeon), summing to 41 min.", "BoltzTraP2, band interpolation and Boltzmann transport, 3 runs (30 atoms, 22 bands): from 27 s (484 irreducible k-points) to 43 s (956 irreducible k-points) on 4 vCPUs (AMD EPYC), summing to 1.7 min.", "Together these used 19 vCPU-hours."]}}